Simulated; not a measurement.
{"formula": "In2SbAs", "space_group": "P-4m2", "property": "a calculation that gave no result", "of": {"calculation": "the Boltzmann equation for a metal", "settings": {"spin-orbit": false, "functional": "r2SCAN"}}, "method": {"name": "An attempt at harmonic phonons and their coupling to the electrons by linear response in r²SCAN, without spin–orbit coupling, and then at the Boltzmann equation", "program": "dft"}, "caution": "The crystal's structure or ground state is in some doubt; see the notes after the results.", "structure": {"cell": {"a": 4.456, "c": 6.309}, "sites": [["In", "2g", 0, 0.5, 0.2669], ["Sb", "1a", 0, 0, 0], ["As", "1c", 0.5, 0.5, 0.5]], "relaxed_in": "r²SCAN+rVV10", "starting_structure": "an ordered model of a disordered alloy, made by putting other elements into a structure from the Materials Project or the Crystallography Open Database and relaxing it with the learned potential PET-OMat"}, "ground_state": {"method": "r²SCAN+rVV10", "program": "dft", "energy_above_hull_meV_per_atom": 23, "magnetic_order": "none"}, "notes_on_the_results": {"notes": ["No value is given. The calculation couldn't be completed. There were 2 runs, in which the phonons' mesh, the k-points and the Fermi surface's mesh stood for supercells of the following widths. At 13, 38 and 101 Å, the run couldn't be completed. The run at 18, 36 and 107 Å was the last, and gave no result either. For the linear response, the crystal was first relaxed again in r²SCAN, where its volume is 1.5% larger. The second relaxation and the linear response have no dispersion forces.", "The remaining notes are on the crystal's structure and ground state.", "Another structure of this formula, one from Alexandria in space group I-42d, lies 13 meV per atom below the crystal.", "The ground state's bands, in r²SCAN+rVV10, touch or overlap only slightly, and that functional can close a real gap."]}, "run_times": {"this_calculation": ["r²SCAN single point (4 atoms, 72 k-points): 6 s on 4 vCPUs (AMD EPYC).", "r²SCAN relaxation (4 atoms, 294 k-points, 5 steps): 12 s on 4 vCPUs (AMD EPYC).", "r²SCAN relaxation (4 atoms, 1,694 k-points, 2 steps): 11 s on 16 vCPUs (AMD EPYC).", "r²SCAN DFPT electron–phonon coupling with its ground state, Boltzmann resistivity and Eliashberg equations, stopped by an error, 2 runs (4 atoms): 19 min (486 k-points, 18-point q-mesh) and 21 min (256 k-points, 32-point q-mesh) on 60 vCPUs (Intel Xeon).", "Together these used 40 vCPU-hours."]}}